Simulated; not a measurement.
{"formula": "Gd2SnI2", "space_group": "P-3m1", "property": "refractive index and optical absorption", "method": {"name": "r²SCAN+rVV10 by independent particles, moved to HSE06's gap, without excitons, local fields, phonons or spin–orbit coupling", "program": "dft", "known_error": "In our test on PbTe, whose gap spin–orbit coupling nearly closes, this method falsely made it a solar cell of 28% efficiency."}, "notes": ["Spin–orbit coupling, which is left out, may change the gap and this spectrum.", "The remaining notes are on the crystal's structure and ground state.", "With spin–orbit coupling a gap in r²SCAN+rVV10 is usually too narrow, so it needn't be nearer the real one than the gap without.", "r²SCAN+rVV10 can choose the wrong magnetic order, or give one to a crystal that really has none."], "caution": "Some of these results are doubtful; see the notes after them.", "structure": {"cell": {"a": 4.399, "c": 10.733}, "sites": [["Gd", "2d", "1/3", "2/3", 0.1601], ["Sn", "1a", 0, 0, 0], ["I", "2d", "1/3", "2/3", 0.6597]], "relaxed_in": "r²SCAN+rVV10", "starting_structure": "a calculated one, made by putting other elements into a structure from the Materials Project or the Crystallography Open Database and relaxing it with the learned potential PET-OMat"}, "values": {"refractive_index_at_long_wavelengths": 3.73, "electronic_permittivity": 13.9, "refractive_index_at_589_nm": 2.13, "refractive_index_at_589_nm_by_polarisation": {"across c": 1.54, "along c": 3.06}, "birefringence_at_long_wavelengths": 1.149, "birefringence_at_589_nm": 1.515, "abbe_number": null, "onset_of_direct_absorption_at_1_per_μm_eV": 0.71, "onset_above_band_gap_eV": 0.49, "onset_of_direct_absorption_at_10_per_μm_eV": 0.78, "direct_absorption_at_589_nm_per_μm": 22, "efficiency_of_an_ideal_solar_cell_0.5_μm_thick_by_direct_absorption_percent": 1.7}, "ground_state": {"method": "r²SCAN+rVV10", "program": "dft", "energy_above_hull_meV_per_atom": 0, "magnetic_order": "antiferromagnetic"}, "notes_on_the_results": {"notes": ["Spin–orbit coupling takes much of r²SCAN+rVV10's gap, so this spectrum, which lacks it, may be far from the real one.", "Every transition is moved up by 0.18 eV, which makes the least direct gap 0.71 eV, as in HSE06. The band gap in HSE06 is 0.22 eV, and without phonons nothing is absorbed between the two.", "The transition across r²SCAN+rVV10's least direct gap, at M, is allowed: its Kane energy 2|p|²/m is 1.30 eV, as a mean over polarisations (2.0 across c and 0.00 along c).", "Some polarisation reaches 1 per μm at 0.71 eV, and at 1.33 eV all of them do, a spread of 0.62 eV. By axis, it is first reached at 0.71 eV across c and 1.33 eV along c.", "Up to 8 eV, the mean ε₂, smoothed by 0.1 eV, has peaks of 15 at 0.9 eV, 7.5 at 4.3 eV and 8.5 at 6.0 eV.", "Light of 589 nm lies above the direct gap, so the index there is the real part of a complex one, which we haven't tested and which can change fast with the wavelength. The mean index doesn't rise from 656 nm to 486, where it is 2.48 and 2.36, so it has no Abbe number.", "Sunlight (AM1.5G) offers 69.0 mA/cm² above the band gap of 0.22 eV, of which a film 500 nm thick on a mirror, with no reflection at its front, absorbs 60.1 by direct transitions. With only the radiative loss of a perfect absorber with that gap, a film's efficiency would be 1.7%.", "In a magnet one shift for all transitions is crude, and those within an ion's own shell, which colour many such crystals, are missing. Local fields would lower the index and the absorption most for light polarised perpendicular to its layers. In our tests on four layered semiconductors, that index less the one within the layers was 0.2 to 0.6 too high, so a large birefringence may be half the real one, and a small one many times too small or of the wrong sign. If p, d or f levels of I form a band edge, spin–orbit coupling mixes them, which can shrink the spread between polarisations. r²SCAN+rVV10 misplaces the f levels of Gd, so the transitions from or to them are unreliable.", "Where absorption is strong near so narrow a direct gap, a small error in that gap changes the index greatly, even at long wavelengths. So the index, the permittivity and any birefringence may be far off.", "The onsets share the error of HSE06's gap. In our tests on 27 semiconductors to which it gave under 1 eV, HSE06 missed the measured gap by 0.2 eV on average.", "The remaining notes are on the crystal's structure and ground state.", "In r²SCAN+rVV10, a gap as narrow as this crystal's is often half the real one, or less."]}, "run_times": {"this_property": ["HSE06 single point with band energies, 3 runs (5 atoms, 50 k-points, spin-polarised): from 29 s (bands at 2 k-points) to 51 s (bands at 7 k-points) on 16 vCPUs, summing to 1.8 min.", "PBEsol+U single point, 2 runs (5 atoms, 36 k-points, spin-polarised): 5 to 10 s each on 4 vCPUs (AMD EPYC).", "PBEsol+U search for the lowest filling of the orbitals (5 atoms, 36 k-points, spin-polarised, light settings): 19 s on 4 vCPUs (Intel Xeon 6975P-C).", "r²SCAN+rVV10 single point with independent-particle optics (5 atoms, 243 k-points, 98 bands, k·p interpolation between the k-points, spin-polarised): 2.8 min on 4 vCPUs (Intel Xeon).", "r²SCAN+rVV10 single point with independent-particle optics (5 atoms, 243 k-points, 1 k-point for the optics, 34 empty bands, spin-polarised): 2.7 min on 4 vCPUs (Intel Xeon).", "Together these used 53 vCPU-minutes."]}}